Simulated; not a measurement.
{"formula": "Rb3BiPu2O9", "space_group": "C2", "property": "electric field gradients and quadrupole couplings", "method": {"name": "r²SCAN+U (U = 1 eV on Pu)", "program": "dft", "known_error": "In our tests on 74 crystals, none a known magnet or with a U, 83 quadrupole couplings lay typically 10% from the measured ones, but small ones can be far off, and in four salts with nearly degenerate d orbitals Fe's Mössbauer splittings were mostly 1.6 to 3 times too large."}, "notes": ["The gradients are for atoms at rest. Vzz is the tensor's principal value of largest size. A coupling is the size of eQVzz/h, for the isotope's tabulated quadrupole moment Q (Stone, IAEA, INDC(NDS)-0833, 2021, and for Bi arXiv:2503.19488). A site's number counts its element's sites in the structure's order. The gradients are calculated with harder PAW data than usual, which can change the gradients at elements other than Bi by about a tenth.", "Spin–orbit coupling is left out, which can move the gradients at and beside Bi and Pu. In our tests it moved some heavy elements' by next to nothing, and Bi's in Bi₂Se₃ by over half.", "The gradients are those of the magnetic state, whose order, uneven filling of the orbitals or slight distortion can give a site a gradient or an asymmetry that the structure's symmetry forbids. Where it makes a site's atoms differ, the largest is given. An NQR line leaves out the hyperfine field of that order, which would split it.", "The remaining notes are on the crystal's structure and ground state.", "The ground state's two gaps alone don't show whether spin–orbit coupling has inverted the bands.", "With spin–orbit coupling a gap in r²SCAN+U is usually too narrow, unless the bands are inverted, so it needn't be nearer the real one than the gap without.", "r²SCAN+U can choose the wrong magnetic order, or give one to a crystal that really has none."], "caution": "Some of these results are doubtful; see the notes after them.", "values": {"sites": {"Rb1": {"Vzz_1e21_V_per_m2": 1.31, "asymmetry": 0.95, "isotope": "87Rb", "quadrupole_coupling_size_MHz": 4.23, "highest_NQR_line_MHz": 2.41}, "Rb2": {"Vzz_1e21_V_per_m2": 2.18, "asymmetry": 0.95, "isotope": "87Rb", "quadrupole_coupling_size_MHz": 7.03, "highest_NQR_line_MHz": 4.01}, "Bi": {"Vzz_1e21_V_per_m2": 34.4, "asymmetry": 0.98, "isotope": "209Bi", "quadrupole_coupling_size_MHz": 351, "highest_NQR_line_MHz": 53.7}, "Pu": {"Vzz_1e21_V_per_m2": null}, "O1": {"Vzz_1e21_V_per_m2": 6.24, "asymmetry": 0.17, "isotope": "17O", "quadrupole_coupling_size_MHz": 3.86, "highest_NQR_line_MHz": 1.15}, "O2": {"Vzz_1e21_V_per_m2": 7.65, "asymmetry": 0.36, "isotope": "17O", "quadrupole_coupling_size_MHz": 4.73, "highest_NQR_line_MHz": 1.39}, "O3": {"Vzz_1e21_V_per_m2": 5.63, "asymmetry": 0.4, "isotope": "17O", "quadrupole_coupling_size_MHz": 3.48, "highest_NQR_line_MHz": 1.02}, "O4": {"Vzz_1e21_V_per_m2": 6.96, "asymmetry": 0.75, "isotope": "17O", "quadrupole_coupling_size_MHz": 4.31, "highest_NQR_line_MHz": 1.19}, "O5": {"Vzz_1e21_V_per_m2": 5.85, "asymmetry": 0.43, "isotope": "17O", "quadrupole_coupling_size_MHz": 3.62, "highest_NQR_line_MHz": 1.05}}}, "structure": {"cell": {"a": 10.682, "b": 6.266, "c": 7.613, "beta": 91.11}, "sites": [["Rb", "2a", 0, 0, 0], ["Rb", "4c", 0.1657, 0.5082, 0.6585], ["Bi", "2b", 0, 0.0323, 0.5], ["Pu", "4c", 0.1671, 0.4929, 0.1606], ["O", "2a", 0, 0.4933, 0], ["O", "4c", 0.0851, 0.2555, 0.3352], ["O", "4c", 0.0965, 0.71, 0.2919], ["O", "4c", 0.1741, 0.0054, 0.6888], ["O", "4c", 0.2418, 0.2732, 0.0201]], "relaxed_in": "r²SCAN+U (U = 1 eV on Pu)", "starting_structure": "a calculated one from the Alexandria database"}, "ground_state": {"method": "r²SCAN+U", "program": "dft", "energy_above_hull_meV_per_atom": 24, "magnetic_order": "antiferromagnetic"}, "notes_on_the_results": {"notes": ["In 10²¹ V/m², Vzz comes out as +49.2 (asymmetry 0.66) at Pu. That isn't given as a value, since the f shell may be partly filled, and this calculation can't be relied on for which of its orbitals are filled.", "By Löwdin's projections, Bi's p orbital along the axis of Vzz holds 0.55 electrons, and the two across it 0.59 each on average. These counts move charge from anions to cations, so they compare only between sites with like neighbours, and to about 0.03 electron. In our tests an imbalance of under 0.2 electron followed the gradient poorly.", "Where the asymmetry is near 1, Vzz's sign and axis say little.", "The remaining notes are on the crystal's structure and ground state.", "The crystal's relaxation began in space group P-3m1 with 15 atoms in the primitive cell, and didn't keep that symmetry.", "The ground state's moments on plutonium are the spins alone, without the orbital moments that spin–orbit coupling brings. The real moments on plutonium, and their order, may be quite different, or they may vanish.", "The electrons with a U may settle in several states, and this is the lowest that a search found in this cell. An order of f orbitals can distort a crystal far more here than it really does."]}, "run_times": {"this_property": ["r²SCAN+U single point with electric field gradients (15 atoms, 144 k-points, spin-polarised, 800 eV cutoff): 5.4 min on 16 vCPUs (Intel Xeon).", "r²SCAN+U single point (15 atoms, 144 k-points, spin-polarised): 2.1 min on 16 vCPUs (Intel Xeon).", "Together these used 2.0 vCPU-hours."]}}